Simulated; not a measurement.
{"formula": "HgMoO4", "space_group": "C2/c", "property": "band gap", "method": {"name": "HSE06, without phonons or spin–orbit coupling, but for the values that name the coupling", "program": "dft", "known_error": "In our tests on 25 oxides of early transition metals to which it gave 2 to 4 eV, HSE06 missed the measured gap, mostly an edge of absorption, by 0.4 eV on average, and was usually too wide."}, "notes": ["HSE06's band edges were sought on its k-mesh, at points where the ground state's bands lie at or near their edges, and where its own levels pointed to a narrower gap. So a place that symmetry doesn't fix is usually taken from those bands, and is only rough.", "The change that spin–orbit coupling makes to the gap is from HSE06 made self-consistent with it.", "Coordinates of k are in the reciprocal axes of the conventional cell."], "values": {"band_gap_eV": 3.57, "gap_type": "indirect", "valence_top_at": "near k = (1.05, 0, −0.47)", "conduction_bottom_at": "near k = (0.2, 0, −0.46)", "least_direct_gap_eV": 3.84, "least_direct_gap_at": "near k = (0.46, 0, −0.35)", "band_gap_with_spin_orbit_eV": 3.53, "least_direct_gap_with_spin_orbit_eV": 3.8}, "structure": {"cell": {"a": 11.279, "b": 6.135, "c": 5.139, "beta": 111.58}, "sites": [["Hg", "4c", 0.25, 0.25, 0], ["Mo", "4e", 0, 0.1911, 0.25], ["O", "8f", 0.0984, 0.0898, 0.0345], ["O", "8f", 0.113, 0.3633, 0.4706]], "relaxed_in": "r²SCAN", "starting_structure": "a measured one from the Crystallography Open Database"}, "ground_state": {"method": "r²SCAN", "program": "dft", "energy_above_hull_meV_per_atom": 0, "band_gap_eV": 2.58, "band_gap_with_spin_orbit_eV": 2.53, "magnetic_order": "none"}, "run_times": {"this_property": ["HSE06 single point with band energies, 2 runs (12 atoms): 9 s (30 k-points, bands at 3 k-points) and 23 s (60 k-points, bands at 9 k-points) on 16 vCPUs.", "HSE06+SOC single point with band energies (12 atoms, 30 k-points, bands at 3 k-points): 2.5 min on 16 vCPUs (Intel Xeon).", "Together these used 48 vCPU-minutes."]}}